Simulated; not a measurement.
{"formula": "MgSO4·H2O", "space_group": "C2/c", "property": "Bader charges", "method": {"name": "r²SCAN, with Bader's analysis of the density", "program": "our DFT code", "known_error": "In our tests on over 100 crystals, our DFT code's and VASP's mean charges of an element differed by 0.01 e in the median, and by about 0.3 e at most, in perchlorates, where our DFT code's match a calculation with all the electrons."}, "notes": ["Sites are numbered by element in the order of the structure's list, and are given only where an element's atoms differ by 0.05 e or more.", "A Bader charge is not an oxidation state: in a salt it's usually smaller, and in an alloy it also counts how the atoms share the space.", "Our own script averages the atoms' charges, and gives any maximum of the density on a bond between two like atoms of a non-metal or metalloid to those atoms.", "The remaining notes are on the crystal's structure and ground state.", "The gap in r²SCAN is typically 20 to 30% too narrow, by our tests."], "values": {"mean_charges_e": {"Mg": 1.79, "H": 0.65, "S": 4.13, "O": -1.44}, "charges_of_unlike_sites_e": {"O1": -1.34, "O2": -1.47, "O3": -1.47}, "mean_basin_volumes_Å3": {"Mg": 4.7, "H": 1.6, "S": 3.4, "O": 15.5}}, "structure": {"cell": {"a": 6.783, "b": 7.775, "c": 7.507, "beta": 116.09}, "sites": [["Mg", "4c", 0.25, 0.25, 0], ["H", "8f", 0.0875, 0.0439, 0.7057], ["S", "4e", 0, 0.4113, 0.25], ["O", "4e", 0, 0.8812, 0.25], ["O", "8f", 0.0259, 0.3037, 0.1013], ["O", "8f", 0.1972, 0.477, 0.8466]], "relaxed_in": "r²SCAN", "starting_structure": "a measured one from the Crystallography Open Database"}, "ground_state": {"method": "r²SCAN", "program": "our DFT code", "energy_above_hull_meV_per_atom": 0, "magnetic_order": "none"}, "run_times": {"this_property": ["Our DFT code, r²SCAN single point with Bader charges (18 atoms, 243 k-points): 9 s on 16 vCPUs (AMD EPYC)."]}}